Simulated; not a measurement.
{"formula": "Sc2TeO6", "space_group": "P321", "property": "Seebeck coefficient against doping and temperature", "of": {"carriers": "electrons"}, "method": {"name": "Boltzmann equation at a constant relaxation time, on r²SCAN's bands with spin–orbit coupling", "program": "The DFT code and BoltzTraP2 26.3.1", "known_error": "In our only tests with gaps over 1 eV in r²SCAN, on three oxides and TiCoSb, whose gaps reach 2.2 eV, it fell short of all 14 measured coefficients, typically by a third."}, "notes": ["BoltzTraP2 interpolated the bands from 49 k-points that symmetry leaves distinct, and misses further points near the edges by about 2 meV.", "Each mass is that of one parabolic band with as many electrons and the same conductivity or Seebeck coefficient.", "The values without an axis are for grains of all orientations side by side.", "While one sign of carrier conducts, the coefficient depends on how the relaxation time changes with energy, and not on its length. The second set of values has scattering in proportion to the density of states, which in doped crystals missed measurements by more, nearly always falling short, and sometimes had the wrong sign.", "The highest power factor is sought among the dopings of 10¹⁷ to 10²¹ per cm³ that give the coefficient the carriers' own sign, and leave the Fermi level within 0.5 eV of the gap.", "Doping only moves the Fermi level in the static crystal's bands, which is crude at 10²¹ per cm³. Phonon drag and polarons are left out, and whether the crystal can be so doped or so heated isn't calculated.", "The remaining notes are on the crystal's structure and ground state.", "The gap in r²SCAN is typically 20 to 30% too narrow, by our tests."], "structure": {"cell": {"a": 8.762, "c": 4.81}, "sites": [["Sc", "3e", 0.3708, 0, 0], ["Sc", "3f", 0.7064, 0, 0.5], ["Te", "1a", 0, 0, 0], ["Te", "2d", "1/3", "2/3", 0.4972], ["O", "6g", 0.0904, 0.2098, 0.2192], ["O", "6g", 0.1244, 0.5806, 0.2735], ["O", "6g", 0.2226, 0.4562, 0.7206]], "relaxed_in": "r²SCAN", "starting_structure": "a calculated one from the Materials Project"}, "values": {"net_doping_per_cm3": [1e+18, 1e+19, 1e+20, 1e+21], "seebeck_coefficient_microvolt_per_K": {"300 K": [-491, -295, -122, -35], "600 K": [-584, -387, -199, -70], "900 K": [-642, -444, -252, -98]}, "seebeck_coefficient_with_scattering_by_density_of_states_microvolt_per_K": {"300 K": [-437, -245, -84, 1], "600 K": [-527, -330, -145, -8], "900 K": [-578, -380, -188, -26]}, "seebeck_coefficient_by_axis_microvolt_per_K": {"a": {"300 K": [-491, -296, -122, -34], "600 K": [-584, -387, -199, -66], "900 K": [-641, -443, -250, -92]}, "c": {"300 K": [-490, -294, -120, -37], "600 K": [-583, -385, -198, -81], "900 K": [-647, -450, -259, -120]}}, "conductivity_over_relaxation_time_1e18_per_ohm_m_s": {"300 K": [0.029, 0.29, 2.8, 21], "600 K": [0.027, 0.27, 2.6, 20], "900 K": [0.024, 0.24, 2.3, 18]}, "conductivity_over_relaxation_time_by_axis_1e18_per_ohm_m_s": {"a": {"300 K": [0.034, 0.34, 3.3, 25], "600 K": [0.032, 0.31, 3.1, 24], "900 K": [0.029, 0.28, 2.8, 21]}, "c": {"300 K": [0.018, 0.18, 1.7, 13], "600 K": [0.017, 0.17, 1.6, 13], "900 K": [0.015, 0.15, 1.5, 12]}}, "fermi_level_above_the_conduction_band_bottom_eV": {"300 K": [-0.08, -0.02, 0.07, 0.31], "600 K": [-0.22, -0.1, 0.04, 0.29], "900 K": [-0.39, -0.21, -0.01, 0.27]}, "conductivity_mass_in_electron_masses": {"300 K": [0.98, 0.99, 1.0, 1.3], "600 K": [1.1, 1.1, 1.1, 1.4], "900 K": [1.2, 1.2, 1.2, 1.5]}, "seebeck_mass_in_electron_masses": {"300 K": [0.98, 0.98, 0.99, 1.2], "600 K": [1.0, 1.0, 1.0, 1.2], "900 K": [1.1, 1.1, 1.1, 1.2]}, "highest_power_factor_over_relaxation_time_1e10_W_per_m_K2_s": {"300 K": 4.1, "600 K": 11, "900 K": 20}, "doping_at_that_power_factor_per_cm3": {"300 K": 8e+19, "600 K": 3e+20, "900 K": 4e+20}, "seebeck_coefficient_at_that_power_factor_microvolt_per_K": {"300 K": -137, "600 K": -135, "900 K": -144}, "gap_of_these_bands_eV": 3.73}, "ground_state": {"method": "r²SCAN", "program": "dft", "energy_above_hull_meV_per_atom": 0, "magnetic_order": "none"}, "notes_on_the_results": {"notes": ["The bands have a gap of 3.73 eV, against a gap of 3.72 eV without spin–orbit coupling.", "Within 0.3 eV of their bottom, the conduction bands have minima at Γ (one valley)."]}, "run_times": {"this_property": ["r²SCAN+SOC single point with band energies, 2 runs (27 atoms, 36 k-points): 52 s (bands at 27 k-points) and 75 s (bands at 62 k-points) on 16 vCPUs (AMD EPYC).", "BoltzTraP2, band interpolation and Boltzmann transport (27 atoms, 38 bands, 49 irreducible k-points): 10 s on 4 vCPUs (AMD EPYC).", "BoltzTraP2, band interpolation and search for valleys (27 atoms, 38 bands, 49 irreducible k-points): 3 s on 4 vCPUs (AMD EPYC).", "Together these used 35 vCPU-minutes."]}}